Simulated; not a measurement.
{"formula": "BaMnFeF7", "space_group": "C2/c", "property": "infrared spectrum", "method": {"name": "r²SCAN+U (U = 1.7 eV on Mn and 2.5 eV on Fe), from the harmonic vibrations at Γ and the Born charges, with those charges from Berry phases, and with the electronic permittivity in HSE06", "program": "dft", "known_error": "In our tests of r²SCAN on 200 measured infrared and Raman lines of 41 crystals, half of the frequencies were within 1.6% and nine in ten within 7%, soft ones worst, but no intensity was compared with a measurement; none of those tests was on a magnet."}, "notes": ["In our tests HSE06's electronic permittivity was 5% below the measured one in MnO, and 7 to 25% below PBEsol+U's in four oxides.", "By symmetry, the optical modes are 28Ag + 29Bg, seen in Raman spectra alone; and 30Au + 30Bu, seen in infrared spectra alone.", "Only a few kinds of bond are examined in naming a mode's motion, so it may also stretch others.", "The lines are at their harmonic, transverse frequencies. Stability away from Γ wasn't calculated. Intensities are areas, averaged over directions and for a mole of the formula as it's written. A relative one has the largest as 100, and is null where symmetry forbids the line. Brackets give the direction of the field that is absorbed. Only the main shares of the kinetic energy are given.", "The remaining notes are on the crystal's structure and ground state.", "In our tests on five chlorides and bromides, the gap in r²SCAN with a U was up to 1.5 eV too narrow. We have tested no fluoride, whose gap may be several eV too narrow.", "r²SCAN+U can choose the wrong magnetic order, or give one to a crystal that really has none."], "caution": "Some of these results are doubtful; see the notes after them.", "values": {"infrared_active_lines": 60, "strongest_line_cm-1": 487, "its_intensity_km_per_mol": 314, "total_intensity_km_per_mol": 2740, "highest_polar_longitudinal_frequency_cm-1": 562, "lines": [{"frequency_cm-1": 30, "symmetry": "Bu (⊥ b)", "relative_intensity": 9, "raman_active": false, "kinetic_energy": "F 57%, Ba 18%"}, {"frequency_cm-1": 43, "symmetry": "Au (∥ b)", "relative_intensity": 1, "raman_active": false, "kinetic_energy": "Ba 40%, F 39%"}, {"frequency_cm-1": 51, "symmetry": "Bg", "relative_intensity": null, "raman_active": true, "kinetic_energy": "Ba 43%, Mn 30%, F 23%"}, {"frequency_cm-1": 54, "symmetry": "Ag", "relative_intensity": null, "raman_active": true, "kinetic_energy": "Ba 63%, F 20%"}, {"frequency_cm-1": 57, "symmetry": "Ag", "relative_intensity": null, "raman_active": true, "kinetic_energy": "F 53%, Ba 40%"}, {"frequency_cm-1": 59, "symmetry": "Bg", "relative_intensity": null, "raman_active": true, "kinetic_energy": "F 62%, Ba 25%"}, {"frequency_cm-1": 64, "symmetry": "Bu (⊥ b)", "relative_intensity": 7, "raman_active": false, "kinetic_energy": "Ba 45%, F 37%"}, {"frequency_cm-1": 72, "symmetry": "Bg", "relative_intensity": null, "raman_active": true, "kinetic_energy": "Ba 62%, F 29%"}, {"frequency_cm-1": 72, "symmetry": "Au (∥ b)", "relative_intensity": 3, "raman_active": false, "kinetic_energy": "F 56%, Ba 34%"}, {"frequency_cm-1": 75, "symmetry": "Bu (⊥ b)", "relative_intensity": 6, "raman_active": false, "kinetic_energy": "Mn 37%, F 34%, Ba 26%"}, {"frequency_cm-1": 75, "symmetry": "Ag", "relative_intensity": null, "raman_active": true, "kinetic_energy": "Ba 76%"}, {"frequency_cm-1": 80, "symmetry": "Au (∥ b)", "relative_intensity": 0, "raman_active": false, "kinetic_energy": "Ba 45%, F 42%"}, {"frequency_cm-1": 80, "symmetry": "Bg", "relative_intensity": null, "raman_active": true, "kinetic_energy": "Ba 77%, F 15%"}, {"frequency_cm-1": 89, "symmetry": "Bu (⊥ b)", "relative_intensity": 13, "raman_active": false, "kinetic_energy": "F 60%, Ba 31%"}, {"frequency_cm-1": 93, "symmetry": "Au (∥ b)", "relative_intensity": 10, "raman_active": false, "kinetic_energy": "Ba 62%, F 22%"}, {"frequency_cm-1": 93, "symmetry": "Ag", "relative_intensity": null, "raman_active": true, "kinetic_energy": "F 44%, Ba 43%"}, {"frequency_cm-1": 94, "symmetry": "Bg", "relative_intensity": null, "raman_active": true, "kinetic_energy": "F 41%, Mn 25%, Ba 21%"}, {"frequency_cm-1": 101, "symmetry": "Bu (⊥ b)", "relative_intensity": 10, "raman_active": false, "kinetic_energy": "F 51%, Mn 37%"}, {"frequency_cm-1": 103, "symmetry": "Bu (⊥ b)", "relative_intensity": 11, "raman_active": false, "kinetic_energy": "F 49%, Ba 26%, Mn 23%"}, {"frequency_cm-1": 104, "symmetry": "Ag", "relative_intensity": null, "raman_active": true, "kinetic_energy": "F 46%, Ba 31%"}, {"frequency_cm-1": 104, "symmetry": "Bg", "relative_intensity": null, "raman_active": true, "kinetic_energy": "F 80%"}, {"frequency_cm-1": 114, "symmetry": "Au (∥ b)", "relative_intensity": 1, "raman_active": false, "kinetic_energy": "F 56%, Ba 22%, Mn 20%"}, {"frequency_cm-1": 115, "symmetry": "Au (∥ b)", "relative_intensity": 3, "raman_active": false, "kinetic_energy": "F 58%, Mn 18%"}, {"frequency_cm-1": 119, "symmetry": "Ag", "relative_intensity": null, "raman_active": true, "kinetic_energy": "F 80%"}, {"frequency_cm-1": 121, "symmetry": "Bg", "relative_intensity": null, "raman_active": true, "kinetic_energy": "F 71%"}, {"frequency_cm-1": 122, "symmetry": "Bu (⊥ b)", "relative_intensity": 33, "raman_active": false, "kinetic_energy": "F 49%, Ba 43%"}, {"frequency_cm-1": 134, "symmetry": "Bg", "relative_intensity": null, "raman_active": true, "kinetic_energy": "F 74%"}, {"frequency_cm-1": 136, "symmetry": "Au (∥ b)", "relative_intensity": 12, "raman_active": false, "kinetic_energy": "F 49%, Mn 36%"}, {"frequency_cm-1": 136, "symmetry": "Au (∥ b)", "relative_intensity": 2, "raman_active": false, "kinetic_energy": "F 57%, Mn 21%, Fe 15%"}, {"frequency_cm-1": 137, "symmetry": "Ag", "relative_intensity": null, "raman_active": true, "kinetic_energy": "F 86%"}, {"frequency_cm-1": 137, "symmetry": "Bu (⊥ b)", "relative_intensity": 4, "raman_active": false, "kinetic_energy": "F 59%, Mn 24%"}, {"frequency_cm-1": 143, "symmetry": "Au (∥ b)", "relative_intensity": 16, "raman_active": false, "kinetic_energy": "F 71%"}, {"frequency_cm-1": 144, "symmetry": "Ag", "relative_intensity": null, "raman_active": true, "kinetic_energy": "F 67%, Fe 21%"}, {"frequency_cm-1": 145, "symmetry": "Bg", "relative_intensity": null, "raman_active": true, "kinetic_energy": "F 68%"}, {"frequency_cm-1": 152, "symmetry": "Bu (⊥ b)", "relative_intensity": 5, "raman_active": false, "kinetic_energy": "F 67%"}, {"frequency_cm-1": 154, "symmetry": "Au (∥ b)", "relative_intensity": 8, "raman_active": false, "kinetic_energy": "F 83%"}, {"frequency_cm-1": 155, "symmetry": "Bg", "relative_intensity": null, "raman_active": true, "kinetic_energy": "F 68%, Fe 17%"}, {"frequency_cm-1": 159, "symmetry": "Ag", "relative_intensity": null, "raman_active": true, "kinetic_energy": "F 89%"}, {"frequency_cm-1": 161, "symmetry": "Ag", "relative_intensity": null, "raman_active": true, "kinetic_energy": "F 62%, Fe 27%"}, {"frequency_cm-1": 161, "symmetry": "Bu (⊥ b)", "relative_intensity": 2, "raman_active": false, "kinetic_energy": "F 68%"}, {"frequency_cm-1": 167, "symmetry": "Au (∥ b)", "relative_intensity": 2, "raman_active": false, "kinetic_energy": "F 59%, Ba 20%"}, {"frequency_cm-1": 170, "symmetry": "Bg", "relative_intensity": null, "raman_active": true, "kinetic_energy": "F 71%"}, {"frequency_cm-1": 175, "symmetry": "Ag", "relative_intensity": null, "raman_active": true, "kinetic_energy": "F 67%, Mn 25%"}, {"frequency_cm-1": 178, "symmetry": "Bu (⊥ b)", "relative_intensity": 26, "raman_active": false, "kinetic_energy": "F 60%, Mn 35%"}, {"frequency_cm-1": 178, "symmetry": "Au (∥ b)", "relative_intensity": 4, "raman_active": false, "kinetic_energy": "F 50%, Mn 48%"}, {"frequency_cm-1": 181, "symmetry": "Bu (⊥ b)", "relative_intensity": 3, "raman_active": false, "kinetic_energy": "F 76%, Mn 18%"}, {"frequency_cm-1": 182, "symmetry": "Bg", "relative_intensity": null, "raman_active": true, "kinetic_energy": "F 76%"}, {"frequency_cm-1": 190, "symmetry": "Bu (⊥ b)", "relative_intensity": 9, "raman_active": false, "kinetic_energy": "F 73%, Mn 23%"}, {"frequency_cm-1": 194, "symmetry": "Ag", "relative_intensity": null, "raman_active": true, "kinetic_energy": "F 86%"}, {"frequency_cm-1": 197, "symmetry": "Au (∥ b)", "relative_intensity": 3, "raman_active": false, "kinetic_energy": "F 78%"}, {"frequency_cm-1": 204, "symmetry": "Bg", "relative_intensity": null, "raman_active": true, "kinetic_energy": "F 91%"}, {"frequency_cm-1": 209, "symmetry": "Bg", "relative_intensity": null, "raman_active": true, "kinetic_energy": "F 74%, Mn 25%"}, {"frequency_cm-1": 211, "symmetry": "Bu (⊥ b)", "relative_intensity": 3, "raman_active": false, "kinetic_energy": "F 65%, Mn 26%"}, {"frequency_cm-1": 215, "symmetry": "Ag", "relative_intensity": null, "raman_active": true, "kinetic_energy": "F 78%"}, {"frequency_cm-1": 216, "symmetry": "Au (∥ b)", "relative_intensity": 38, "raman_active": false, "kinetic_energy": "F 67%, Mn 32%"}, {"frequency_cm-1": 216, "symmetry": "Bg", "relative_intensity": null, "raman_active": true, "kinetic_energy": "F 70%, Mn 26%"}, {"frequency_cm-1": 221, "symmetry": "Bu (⊥ b)", "relative_intensity": 24, "raman_active": false, "kinetic_energy": "F 61%, Mn 29%"}, {"frequency_cm-1": 223, "symmetry": "Ag", "relative_intensity": null, "raman_active": true, "kinetic_energy": "F 82%"}, {"frequency_cm-1": 225, "symmetry": "Au (∥ b)", "relative_intensity": 0, "raman_active": false, "kinetic_energy": "F 58%, Mn 34%"}, {"frequency_cm-1": 232, "symmetry": "Au (∥ b)", "relative_intensity": 5, "raman_active": false, "kinetic_energy": "F 83%"}, {"frequency_cm-1": 234, "symmetry": "Bu (⊥ b)", "relative_intensity": 6, "raman_active": false, "kinetic_energy": "F 64%, Mn 24%"}, {"frequency_cm-1": 247, "symmetry": "Bu (⊥ b)", "relative_intensity": 17, "raman_active": false, "kinetic_energy": "F 80%, Mn 16%"}, {"frequency_cm-1": 253, "symmetry": "Bg", "relative_intensity": null, "raman_active": true, "kinetic_energy": "F 82%"}, {"frequency_cm-1": 258, "symmetry": "Ag", "relative_intensity": null, "raman_active": true, "kinetic_energy": "F 96%"}, {"frequency_cm-1": 262, "symmetry": "Au (∥ b)", "relative_intensity": 15, "raman_active": false, "kinetic_energy": "F 61%, Fe 23%, Mn 15%"}, {"frequency_cm-1": 263, "symmetry": "Bg", "relative_intensity": null, "raman_active": true, "kinetic_energy": "F 76%, Fe 23%"}, {"frequency_cm-1": 263, "symmetry": "Bu (⊥ b)", "relative_intensity": 12, "raman_active": false, "kinetic_energy": "F 71%, Fe 19%"}, {"frequency_cm-1": 266, "symmetry": "Ag", "relative_intensity": null, "raman_active": true, "kinetic_energy": "F 76%, Fe 23%"}, {"frequency_cm-1": 270, "symmetry": "Au (∥ b)", "relative_intensity": 28, "raman_active": false, "kinetic_energy": "F 78%"}, {"frequency_cm-1": 273, "symmetry": "Bg", "relative_intensity": null, "raman_active": true, "kinetic_energy": "F 91%"}, {"frequency_cm-1": 273, "symmetry": "Bu (⊥ b)", "relative_intensity": 2, "raman_active": false, "kinetic_energy": "F 87%"}, {"frequency_cm-1": 282, "symmetry": "Ag", "relative_intensity": null, "raman_active": true, "kinetic_energy": "F 94%"}, {"frequency_cm-1": 284, "symmetry": "Bu (⊥ b)", "relative_intensity": 19, "raman_active": false, "kinetic_energy": "F 75%"}, {"frequency_cm-1": 286, "symmetry": "Au (∥ b)", "relative_intensity": 2, "raman_active": false, "kinetic_energy": "F 92%"}, {"frequency_cm-1": 290, "symmetry": "Bg", "relative_intensity": null, "raman_active": true, "kinetic_energy": "F 92%"}, {"frequency_cm-1": 297, "symmetry": "Ag", "relative_intensity": null, "raman_active": true, "kinetic_energy": "F 94%"}, {"frequency_cm-1": 300, "symmetry": "Au (∥ b)", "relative_intensity": 17, "raman_active": false, "kinetic_energy": "F 81%"}, {"frequency_cm-1": 305, "symmetry": "Ag", "relative_intensity": null, "raman_active": true, "kinetic_energy": "F 90%"}, {"frequency_cm-1": 308, "symmetry": "Au (∥ b)", "relative_intensity": 0, "raman_active": false, "kinetic_energy": "F 85%"}, {"frequency_cm-1": 308, "symmetry": "Bg", "relative_intensity": null, "raman_active": true, "kinetic_energy": "F 90%"}, {"frequency_cm-1": 309, "symmetry": "Bu (⊥ b)", "relative_intensity": 33, "raman_active": false, "kinetic_energy": "F 74%, Fe 17%"}, {"frequency_cm-1": 312, "symmetry": "Bg", "relative_intensity": null, "raman_active": true, "kinetic_energy": "F 86%"}, {"frequency_cm-1": 316, "symmetry": "Ag", "relative_intensity": null, "raman_active": true, "kinetic_energy": "F 87%"}, {"frequency_cm-1": 332, "symmetry": "Bg", "relative_intensity": null, "raman_active": true, "kinetic_energy": "F 91%"}, {"frequency_cm-1": 337, "symmetry": "Au (∥ b)", "relative_intensity": 2, "raman_active": false, "kinetic_energy": "F 86%"}, {"frequency_cm-1": 338, "symmetry": "Bu (⊥ b)", "relative_intensity": 21, "raman_active": false, "kinetic_energy": "F 69%, Mn 24%"}, {"frequency_cm-1": 339, "symmetry": "Ag", "relative_intensity": null, "raman_active": true, "kinetic_energy": "F 92%"}, {"frequency_cm-1": 347, "symmetry": "Au (∥ b)", "relative_intensity": 3, "raman_active": false, "kinetic_energy": "F 90%"}, {"frequency_cm-1": 353, "symmetry": "Bu (⊥ b)", "relative_intensity": 16, "raman_active": false, "kinetic_energy": "F 76%, Mn 21%"}, {"frequency_cm-1": 354, "symmetry": "Bg", "relative_intensity": null, "raman_active": true, "kinetic_energy": "F 94%", "motion": "stretches Fe–F"}, {"frequency_cm-1": 355, "symmetry": "Ag", "relative_intensity": null, "raman_active": true, "kinetic_energy": "F 92%"}, {"frequency_cm-1": 365, "symmetry": "Ag", "relative_intensity": null, "raman_active": true, "kinetic_energy": "F 99%", "motion": "stretches Fe–F"}, {"frequency_cm-1": 369, "symmetry": "Bu (⊥ b)", "relative_intensity": 38, "raman_active": false, "kinetic_energy": "F 88%", "motion": "stretches Fe–F"}, {"frequency_cm-1": 379, "symmetry": "Au (∥ b)", "relative_intensity": 0, "raman_active": false, "kinetic_energy": "F 83%"}, {"frequency_cm-1": 391, "symmetry": "Au (∥ b)", "relative_intensity": 10, "raman_active": false, "kinetic_energy": "F 96%", "motion": "stretches Fe–F"}, {"frequency_cm-1": 393, "symmetry": "Bu (⊥ b)", "relative_intensity": 25, "raman_active": false, "kinetic_energy": "F 78%, Mn 18%"}, {"frequency_cm-1": 395, "symmetry": "Ag", "relative_intensity": null, "raman_active": true, "kinetic_energy": "F 94%", "motion": "stretches Fe–F"}, {"frequency_cm-1": 395, "symmetry": "Bg", "relative_intensity": null, "raman_active": true, "kinetic_energy": "F 87%"}, {"frequency_cm-1": 404, "symmetry": "Au (∥ b)", "relative_intensity": 10, "raman_active": false, "kinetic_energy": "F 80%"}, {"frequency_cm-1": 412, "symmetry": "Bg", "relative_intensity": null, "raman_active": true, "kinetic_energy": "F 89%", "motion": "stretches Fe–F"}, {"frequency_cm-1": 413, "symmetry": "Bu (⊥ b)", "relative_intensity": 6, "raman_active": false, "kinetic_energy": "F 89%", "motion": "stretches Fe–F"}, {"frequency_cm-1": 453, "symmetry": "Bu (⊥ b)", "relative_intensity": 29, "raman_active": false, "kinetic_energy": "F 76%, Fe 23%", "motion": "stretches Fe–F"}, {"frequency_cm-1": 455, "symmetry": "Bg", "relative_intensity": null, "raman_active": true, "kinetic_energy": "F 76%, Fe 23%", "motion": "stretches Fe–F"}, {"frequency_cm-1": 456, "symmetry": "Ag", "relative_intensity": null, "raman_active": true, "kinetic_energy": "F 74%, Fe 26%", "motion": "stretches Fe–F"}, {"frequency_cm-1": 458, "symmetry": "Au (∥ b)", "relative_intensity": 73, "raman_active": false, "kinetic_energy": "F 75%, Fe 24%", "motion": "stretches Fe–F"}, {"frequency_cm-1": 480, "symmetry": "Bu (⊥ b)", "relative_intensity": 87, "raman_active": false, "kinetic_energy": "F 74%, Fe 25%", "motion": "stretches Fe–F"}, {"frequency_cm-1": 487, "symmetry": "Bu (⊥ b)", "relative_intensity": 100, "raman_active": false, "kinetic_energy": "F 68%, Fe 32%", "motion": "stretches Fe–F"}, {"frequency_cm-1": 488, "symmetry": "Bg", "relative_intensity": null, "raman_active": true, "kinetic_energy": "F 65%, Fe 34%", "motion": "stretches Fe–F"}, {"frequency_cm-1": 489, "symmetry": "Au (∥ b)", "relative_intensity": 12, "raman_active": false, "kinetic_energy": "F 67%, Fe 32%", "motion": "stretches Fe–F"}, {"frequency_cm-1": 495, "symmetry": "Ag", "relative_intensity": null, "raman_active": true, "kinetic_energy": "F 66%, Fe 34%", "motion": "stretches Fe–F"}, {"frequency_cm-1": 519, "symmetry": "Ag", "relative_intensity": null, "raman_active": true, "kinetic_energy": "F 98%", "motion": "stretches Fe–F"}, {"frequency_cm-1": 521, "symmetry": "Bg", "relative_intensity": null, "raman_active": true, "kinetic_energy": "F 99%", "motion": "stretches Fe–F"}, {"frequency_cm-1": 524, "symmetry": "Au (∥ b)", "relative_intensity": 9, "raman_active": false, "kinetic_energy": "F 97%", "motion": "stretches Fe–F"}, {"frequency_cm-1": 524, "symmetry": "Bu (⊥ b)", "relative_intensity": 0, "raman_active": false, "kinetic_energy": "F 97%", "motion": "stretches Fe–F"}, {"frequency_cm-1": 526, "symmetry": "Ag", "relative_intensity": null, "raman_active": true, "kinetic_energy": "F 72%, Fe 27%", "motion": "stretches Fe–F"}, {"frequency_cm-1": 541, "symmetry": "Bg", "relative_intensity": null, "raman_active": true, "kinetic_energy": "F 67%, Fe 30%", "motion": "stretches Fe–F"}, {"frequency_cm-1": 544, "symmetry": "Au (∥ b)", "relative_intensity": 1, "raman_active": false, "kinetic_energy": "F 67%, Fe 29%", "motion": "stretches Fe–F"}]}, "structure": {"cell": {"a": 13.796, "b": 5.317, "c": 14.74, "beta": 90.86}, "sites": [["Ba", "8f", 0.1905, 0.4537, 0.121], ["Mn", "4a", 0, 0, 0], ["Mn", "4e", 0, 0.9577, 0.25], ["Fe", "8f", 0.1184, 0.5001, 0.3742], ["F", "8f", 0.008, 0.3785, 0.6607], ["F", "8f", 0.0539, 0.0952, 0.1279], ["F", "8f", 0.0803, 0.3288, 0.4837], ["F", "8f", 0.1201, 0.2123, 0.2957], ["F", "8f", 0.1286, 0.1956, 0.9533], ["F", "8f", 0.1682, 0.2887, 0.7767], ["F", "8f", 0.25, 0.0612, 0.5869]], "relaxed_in": "r²SCAN+U (U = 1.7 eV on Mn and 2.5 eV on Fe)", "starting_structure": "a measured one from the Crystallography Open Database"}, "ground_state": {"method": "r²SCAN+U", "program": "dft", "energy_above_hull_meV_per_atom": 0, "magnetic_order": "ferrimagnetic"}, "notes_on_the_results": {"notes": ["The second strongest line, at 480 cm⁻¹, is 87% as strong as the strongest, so a small error could make them change places.", "The Born charges, as means over directions and each element's atoms, are 2.71 for Ba, 2.42 for Mn, 3.31 for Fe and −1.20 for F. A line's dipole needn't follow from the mean Born charges, since their principal values run from −1.73 to −0.68 for F.", "The polar mode at 30 cm⁻¹ is so soft that a small error in the forces would move it far."]}, "run_times": {"this_property": ["r²SCAN+U finite-difference Γ-point phonons with their ground state (40 atoms, 30 k-points, spin-polarised): 49 min on 16 vCPUs (Intel Xeon).", "r²SCAN+U single point with Berry-phase polarisation, 61 runs (40 atoms, 72 k-points, spin-polarised): 53 s to 6.4 min each on 16 vCPUs, summing to 2.2 h.", "HSE06 single point (40 atoms, 12 k-points, spin-polarised): 2.4 min on 16 vCPUs (Intel Xeon).", "HSE06 DFPT permittivity and Born charges with their ground state (40 atoms, 12 k-points, further k-points of its own for the field's response, spin-polarised): 8.5 min on 32 vCPUs (AMD EPYC).", "Together these used 53 vCPU-hours."]}}